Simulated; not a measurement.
{"formula": "Ti6CuZn", "space_group": "P4/mmm", "property": "altermagnetism and spin splitting", "method": {"name": "r²SCAN", "program": "dft", "known_error": "Its classing of a given order agreed with a second analysis for all 137 antiferromagnets in our tests, so it is as sure as the calculated order and structure."}, "notes": ["In the calculated order, spins are opposed in all of the Ti2–Ti3 pairs at 2.84 Å and in none of the Ti3–Ti3 pairs at 3.94 Å. An element's sites are numbered as they come in the structure. The real crystal's pattern can be another."], "caution": "The crystal's structure or ground state is in some doubt; see the notes after the results.", "values": {"is_altermagnet": false, "largest_spin_moment_within_a_sphere_μB": 0.6}, "structure": {"cell": {"a": 3.989, "c": 7.976}, "sites": [["Ti", "1a", 0, 0, 0], ["Ti", "1b", 0, 0, 0.5], ["Ti", "4i", 0, 0.5, 0.247], ["Cu", "1c", 0.5, 0.5, 0], ["Zn", "1d", 0.5, 0.5, 0.5]], "relaxed_in": "r²SCAN", "starting_structure": "a calculated one from the Alexandria database"}, "ground_state": {"method": "r²SCAN", "program": "dft", "energy_above_hull_meV_per_atom": 74, "magnetic_order": "antiferromagnetic"}, "notes_on_the_results": {"notes": ["It isn't an altermagnet, since a translation takes one spin's atoms to the other's, which makes the two spins' bands the same at every k-point. None of the orders that were searched is one.", "The remaining notes are on the crystal's structure and ground state.", "DFT often gives a metal weak moments that the real one lacks, so this one's may not be real.", "In its magnetic order, a distortion strains the crystal by up to 0.3%, which is averaged out in the structure that is given."]}}